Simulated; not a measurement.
{"title": "AlCl₃ leaving (*Cl)₂(*O)₂AlCl, on bare α-Al₂O₃(1-102) (after 3 HCl)", "sort": "desorption of a product", "process": "chemical etching, by neutral molecules or atoms in a vacuum, with no ions, light or solvent", "equation": "(*Cl)₂(*O)₂AlCl → the surface without it + AlCl₃(g)", "notation": "A star marks an atom that is bound to the rest of the solid, a dot a dangling bond, and (g) one molecule or atom in the gas.", "surface": "bare α-Al₂O₃(1-102). The surface had already been through *Al + *O + HCl(g) → *Al–Cl + *O–H. Then came *AlCl + *O + HCl(g) → *AlCl–Cl + *O–H. Then came *AlCl₂ + *O + HCl(g) → *AlCl₂–Cl + *O–H. Each earlier step gave the lowest such product that a search found, whatever its barrier. A freer search of one of those steps ended with another bond broken, and the search for this step didn't start from that form, whatever its energy.", "series": [{"series": "A surface atom desorbs with its end groups (the earlier steps: 3 × HCl on one cation; what leaves with it: Cl₃)", "what_changes": "the surface and its site", "here": "bare α-Al₂O₃(1-102); Al"}, {"series": "A surface atom desorbs with its end groups (the surface: bare α-Al₂O₃(1-102); the earlier steps: 3 × HX on one Al; what leaves with it: X₃; the atom: Al)", "what_changes": "the halogen X", "here": "Cl"}], "method": {"slab": "The slab was cut from the bulk crystal, with 3 layers of five planes, of which the lowest is held. Its back is bare and relaxed. For this record DFT relaxed all but the 50 held atoms of the slab's 156 (Al₆₀H₃O₉₀Cl₃), in a periodic cell of 10.80 by 11.29 Å at 87° (1.22 nm²) that is 27.5 Å high. The cell's sides and the held atoms' places were set beforehand, with our DFT code, another plane-wave PAW code.", "dft": "Plane-wave PAW DFT in VASP 6.6.1, with a cutoff of 500 eV, the Γ point alone, Gaussian smearing of 0.01 eV and a dipole correction. Each gas is one molecule in a box, at the same cutoff. The PAW datasets are VASP's Al, Cl_h, H_GW and O_GW_new, whose projectors are applied in real space on slabs. Structures were converged on r²SCAN+rVV10's own forces, to 0.03 eV/Å unless a doubt says otherwise, by our optimiser, in which a learned potential only chooses the next point. Each energy is then a single point from a fresh start, with its total moment held at a whole number. Where a closed shell on a slab had orbitals that polarise easily, or a narrow gap, a start with opposed moments was tried too, and a triplet if that won, if the gap was narrow or, in r²SCAN+rVV10, if one atom had filled and empty levels close together. A molecule with a small gap was tried at other total moments. Other methods began from r²SCAN+rVV10's moments, and on a slab kept an open shell's total. The lowest state is given, and that search can miss a lower one. The values in HSE06-D3(BJ), rev-vdW-DF2 and RPBE are such single points on r²SCAN+rVV10's structures, and not those methods' own minima or saddles. RPBE has no dispersion term, so can put a state that dispersion binds, as it does a large adsorbed molecule, far too high. Short launches in RPBE start each run, seed its spins, and print the charges of r²SCAN+rVV10's orbitals, which they then hold still. Their energies and forces, of which VASP can warn, aren't used. HSE06's exact exchange is on VASP's coarser grid (PRECFOCK = Fast), which by an estimate puts about 1% of such cases off by 0.02 to 0.05 eV, or over 10% of a small value.", "search": "Paths were searched with the potential PET-MAD (PET-MAD-S 1.6, learned from r²SCAN without spin), with D3(BJ) added. From 1 choice of reacting atoms it relaxed 106 poses with the bonds half made, tried to climb from 13 of them to saddles, and drove the bonds from 10 other starts, and found 10 paths, repeats included. 3 of the lowest paths were then tried in DFT. The record gives the lowest, preferring those without side reactions. Each saddle has a negative curvature in DFT, and was followed down on both sides. A lower path, or another reaction altogether, may exist. Beside those counts, a second search from 28 new starts, with another learned potential, offered DFT no further path. The lowest product was also sought by a second search, from new starts.", "zero_point_terms": "They are harmonic, from the vibrations of 19 atoms at and around the reacting bonds, with all the others held. DFT's are from central differences of 0.03 Å, which soften the turning of an X–H, so that a free H₂'s or HF's reads up to about 200i cm⁻¹. "}, "known_errors": ["This sort of step hasn't been checked against measurements. Where 17 saddles from the same search were set against experiments, mostly for small molecules on silicon and metals, r²SCAN+rVV10's energy from the gas was off by 0.38 eV on average (70% of their mean size), and too low in 16. These checks, and any counts of repeated searches, are from calculations in our DFT code, another code. The quickest 26 of 28 steps that were searched afresh in both codes had the same sort of outcome, though in one a search found only a part of the path. Their r²SCAN+rVV10 barriers and other energies differed by a mean 0.018 eV (under 2%), and by at most 0.05 eV but for two reaction energies (0.13 and 0.28 eV), whose searches probably found different products. The other 2 weren't compared.", "In a random 44 steps with a whole barrier, a harder search from another seed moved that by a mean 0.04 eV (3%), and lowered no highest saddle by over 0.05 eV, but in two it found only a barrier 0.3 or 0.5 eV (5 or 48%) higher. Of eight with a partial or stray path, it lowered one by 1.05 eV (75% of those barriers' mean). Of 11 with no barrier, it gave a saddle in one. ", "Energies are electronic ones, extrapolated to no smearing, with no zero-point, thermal or entropy terms and no spin–orbit coupling. They hold for this slab and coverage, and the slab's size wasn't varied for this case.", "A surface that earlier steps prepared may not be in its lowest form. "], "doubts": ["Some of these results are doubtful; see the notes after them."], "reacting_bonds": {"mechanism_searched": "The reacting Al atom and its Cl₃ are drawn away from every atom that holds them. They may rest on others before they desorb.", "site_and_mechanism": "directly", "bonds_to_break": ["Al131–O141", "Al131–O147", "Cl151–Al138", "Cl153–Al136"]}, "outcome": "One saddle was found on the path. After that the atoms had to be dragged into the product's bonding, and fell out of it when they were let go, so the path's end is no minimum. The path's end lies 2.49 eV above the saddle, so the whole step needs more than its barrier. The step's largest rise is from the surface before the step to the products apart.", "values": [{"quantity": "barrier, for a part of the step", "definition": "The energy of the saddle less that of the surface before the step.", "eV": {"r²SCAN+rVV10": 0.25, "HSE06-D3(BJ)": 0.27, "rev-vdW-DF2": 0.24, "RPBE": 0.03}}, {"quantity": "largest rise", "definition": "Each method's own largest rise from one state to a later one, between the reactants and the products, among the states that it calculated. In r²SCAN+rVV10 it's from the surface before the step to the products apart.", "eV": {"r²SCAN+rVV10": 2.98, "HSE06-D3(BJ)": 3.13, "rev-vdW-DF2": 2.71, "RPBE": 1.29}}, {"quantity": "reaction energy", "definition": "The energy of the products apart less that of the surface before the step. It's negative where the step releases energy. The surface after is the lowest of 2 relaxed forms.", "eV": {"r²SCAN+rVV10": 2.98, "HSE06-D3(BJ)": 3.13, "rev-vdW-DF2": 2.71, "RPBE": 1.29}}], "notes": ["Where two minima follow each other on the path, the saddle between them wasn't located. They can differ in conformation or in bonding.", "No rate is given, since the barrier or the vibrations that were calculated don't support one."], "states": {"about": "All of these are r²SCAN+rVV10's, unless a key names another method. An atom's number is its place in the cell, and a bonded neighbour is any atom within about 1.3 times the sum of the covalent radii, which at a saddle can be a mere contact. Energies count from the surface before the step, with any arriving gas far away. An imaginary wavenumber is from DFT's curvature along a direction that the optimiser's model gave, so its size is roughly a lower limit. A slab's gap and edges are those of the whole thin slab at its k-points, surface states and underside included, so they aren't the material's own. Where a molecule has no bound empty level, its LUMO is a state of its box. The dipole is the whole cell's, and is positive where its positive end is on top. Bader's charges are from VASP's smooth valence density, in basins that critic2 found, and in tests lay up to 0.23 e from those of our DFT code (about 6% of Si's, and 10% of H's). ", "in_order": [{"state": "the surface before the step", "is": "a minimum", "energy_eV": 0.0, "lengths_Å": {"Al131–O141": 1.8, "Al131–O147": 1.96, "Cl151–Al138": 2.31, "Cl153–Al136": 2.41}, "bonded_neighbours_Å": {"Al131": "O141 1.80, O147 1.96, Cl155 2.15, Cl153 2.27, Cl151 2.38", "Al136": "O130 1.82, O124 1.88, O147 1.88, O141 1.91, O106 1.95, Cl153 2.41", "Al138": "O149 1.76, O127 1.86, O108 1.96, O143 2.01, O121 2.05, Cl151 2.31", "O141": "Al131 1.80, Al136 1.91, Al111 1.96", "O147": "Al136 1.88, Al132 1.92, Al131 1.96, Al117 1.97", "Cl151": "Al138 2.31, Al131 2.38", "Cl153": "Al131 2.27, Al136 2.41"}, "bader_charges_e": {"Al131": 2.44, "Al136": 2.5, "Al138": 2.5, "O141": -1.63, "O147": -1.67, "Cl151": -0.83, "Cl153": -0.82}, "gap_eV": {"r²SCAN+rVV10": 4.83, "HSE06-D3(BJ)": 5.8}, "band_edges_from_the_vacuum_eV": {"r²SCAN+rVV10": {"highest_filled": -7.32, "lowest_empty": -2.49}, "HSE06-D3(BJ)": {"highest_filled": -8.13, "lowest_empty": -2.33}}, "dipole_e_Å": -0.49}, {"state": "the path's start", "is": "a minimum", "energy_eV": 0.0, "lengths_Å": {"Al131–O141": 1.8, "Al131–O147": 1.97, "Cl151–Al138": 2.3, "Cl153–Al136": 2.41}}, {"state": "the saddle", "is": "a saddle", "energy_eV": 0.25, "lengths_Å": {"Al131–O141": 1.74, "Al131–O147": 3.0, "Cl151–Al138": 3.16, "Cl153–Al136": 2.41}, "bonded_neighbours_Å": {"Al131": "O141 1.74, Cl155 2.10, Cl151 2.19, Cl153 2.22", "Al136": "O147 1.80, O130 1.86, O141 1.95, O106 1.96, O124 1.96, Cl153 2.41", "Al138": "O149 1.76, O127 1.83, O108 1.86, O121 1.95, O143 1.99", "O141": "Al131 1.74, Al136 1.95, Al111 1.99", "O147": "Al136 1.80, Al132 1.82, Al117 1.88", "Cl151": "Al131 2.19", "Cl153": "Al131 2.22, Al136 2.41"}, "bader_charges_e": {"Al131": 2.41, "Al136": 2.5, "Al138": 2.5, "O141": -1.64, "O147": -1.64, "Cl151": -0.81, "Cl153": -0.82}, "gap_eV": {"r²SCAN+rVV10": 4.82, "HSE06-D3(BJ)": 5.81}, "dipole_e_Å": -0.44}, {"state": "intermediate 1", "is": "a minimum", "energy_eV": -0.01, "lengths_Å": {"Al131–O141": 1.74, "Al131–O147": 3.49, "Cl151–Al138": 5.28, "Cl153–Al136": 2.42}, "other_bonds_since_the_reactants": "Al134–Cl155 formed"}, {"state": "the path's end", "is": "no minimum, but the point to which the atoms were dragged", "energy_eV": 2.74, "lengths_Å": {"Al131–O141": 4.23, "Al131–O147": 5.33, "Cl151–Al138": 6.82, "Cl153–Al136": 5.21}, "other_bonds_since_the_reactants": "O141–H156 formed, and O121–H156 parted"}, {"state": "the surface after the step", "is": "a minimum", "bonded_neighbours_Å": {"Al136": "O147 1.78, O130 1.84, O106 1.86, O141 1.88, O124 1.94", "Al138": "O149 1.77, O121 1.83, O108 1.84, O127 1.84, O143 2.03", "O141": "H156 0.98, Al136 1.88, Al111 1.99", "O147": "Al136 1.78, Al132 1.84, Al117 1.94"}, "bader_charges_e": {"Al136": 2.49, "Al138": 2.49, "O141": -1.51, "O147": -1.65}, "gap_eV": {"r²SCAN+rVV10": 4.7, "HSE06-D3(BJ)": 5.69}, "band_edges_from_the_vacuum_eV": {"r²SCAN+rVV10": {"highest_filled": -6.29, "lowest_empty": -1.58}, "HSE06-D3(BJ)": {"highest_filled": -7.09, "lowest_empty": -1.4}}, "dipole_e_Å": 0.21, "other_bonds_since_the_reactants": "O141–H156 formed, and O121–H156 parted"}, {"state": "the leaving gas", "is": "a molecule of AlCl₃", "bonded_neighbours_Å": {"Al131": "Cl155 2.06, Cl153 2.06, Cl151 2.06", "Cl151": "Al131 2.06", "Cl153": "Al131 2.06"}, "bader_charges_e": {"Al131": 2.35, "Cl151": -0.79, "Cl153": -0.79}, "homo_lumo_gap_eV": {"r²SCAN+rVV10": 6.52, "HSE06-D3(BJ)": 7.17}}]}, "structures": {"about": "Positions in Å of the reacting groups and the atoms that hold them, with the vacuum along +z. The minima and saddles are r²SCAN+rVV10's. The slab is periodic in its plane, so two bonded atoms may be printed a cell apart.", "the path's start": "O106 2.78 3.64 12.89; O108 6.91 1.35 12.96; Al111 1.40 2.30 13.38; Al117 4.58 3.55 13.23; O121 4.75 1.82 13.98; O124 0.55 4.04 14.07; O127 6.38 3.84 14.01; O130 2.21 6.10 14.01; Al131 3.51 2.99 16.38; Al132 5.55 5.50 14.57; Al136 2.31 4.39 14.63; Al138 6.63 2.14 14.73; O141 2.36 2.53 15.08; O143 6.39 0.18 15.11; O147 4.15 4.25 15.02; O149 8.37 2.07 14.98; Cl151 5.83 2.71 16.82; Cl153 2.20 4.74 17.01; Cl155 3.09 1.45 17.83; H156 3.85 1.68 14.37", "the saddle": "O106 2.77 3.61 12.91; O108 6.92 1.34 12.93; Al111 1.38 2.31 13.37; Al117 4.58 3.59 13.25; O121 4.79 1.84 14.01; O124 0.57 4.01 14.10; O127 6.41 3.84 14.04; O130 2.21 6.08 14.03; Al131 2.69 2.55 16.82; Al132 5.53 5.52 14.57; Al136 2.41 4.36 14.69; Al138 6.63 2.12 14.59; O141 2.31 2.46 15.13; O143 6.39 0.21 15.12; O147 4.19 4.33 14.93; O149 8.34 2.08 15.00; Cl151 4.80 2.11 17.17; Cl153 2.07 4.67 17.05; Cl155 1.51 1.36 18.09; H156 3.98 1.78 14.57", "the surface after the step": "O106 2.79 3.58 12.88; O108 7.00 1.33 12.88; Al111 1.36 2.29 13.32; Al117 4.60 3.46 13.30; O121 4.88 1.83 14.08; O124 0.57 4.03 14.09; O127 6.42 3.87 14.05; O130 2.21 6.07 14.05; Al132 5.51 5.50 14.56; Al136 2.43 4.31 14.56; Al138 6.64 2.11 14.50; O141 2.20 2.53 15.11; O143 6.46 0.20 15.18; O147 4.16 4.33 14.98; O149 8.34 2.09 14.98; H156 3.11 2.18 15.11"}, "notes_on_the_results": {"doubts": ["By the surface after the step, O121–H156 parted too. The equation doesn't show that, and the energies include it.", "Another proposed path, which might be lower, came to nothing in DFT. It reacted in another way first."]}, "run_times": ["search for the lowest product with the learned potential PET-MAD and D3(BJ), 6 runs (152 to 156 atoms): 285 to 539 s each on 16 vCPUs (AMD EPYC, Intel Xeon).", "r²SCAN+rVV10 relaxation in VASP, with the learned potential PET-MAD choosing the steps, 13 runs (150 to 156 atoms): 259 to 602 s each on 32 vCPUs (AMD EPYC, Intel Xeon).", "r²SCAN+rVV10 single point in VASP, after a rough start in RPBE, 18 runs (150 to 156 atoms): 192 to 486 s each on 32 vCPUs (AMD EPYC, Intel Xeon).", "r²SCAN+rVV10 relaxation of a molecule in VASP, with the learned potential PET-MAD choosing the steps, 3 runs (2 to 4 atoms): 57 to 208 s each on 8 vCPUs (AMD EPYC).", "r²SCAN+rVV10 single point of a molecule in VASP, after a rough start in RPBE, 3 runs (2 to 4 atoms): 91 to 130 s each on 8 vCPUs (AMD EPYC).", "relaxations with the learned potential PET-MAD and D3(BJ) (156 atoms): 437 s on 8 vCPUs (AMD EPYC).", "search for the step's paths with the learned potential PET-MAD and D3(BJ) (156 atoms): 5,006 s on 16 vCPUs (Intel Xeon).", "starts for a second search with the learned potential PET-MAD and D3(BJ) (156 atoms): 387 s on 8 vCPUs (AMD EPYC).", "searches for saddles and their ends with a learned potential, and not DFT (156 atoms): 48 s on one shared H100.", "r²SCAN+rVV10 search for saddles and their ends in VASP, with the learned potential PET-MAD choosing the steps (156 atoms): 30,229 s on 32 vCPUs (Intel Xeon).", "first guesses at the step's saddles with the learned potential PET-MAD and D3(BJ) (156 atoms): 258 s on 16 vCPUs (Intel Xeon).", "relaxations with a learned potential, and not DFT (152 atoms): 12 s on one shared H100.", "checks of the proposed structures with the learned potential PET-MAD and D3(BJ) (156 atoms): 43 s on 8 vCPUs (AMD EPYC).", "rev-vdW-DF2 single point of a molecule in VASP, after a rough start in RPBE (4 atoms): 46 s on 8 vCPUs (AMD EPYC).", "RPBE single point of a molecule in VASP, after a rough start in RPBE (4 atoms): 27 s on 8 vCPUs (AMD EPYC).", "HSE06-D3(BJ) single point of a molecule in VASP, after a rough start in RPBE (4 atoms): 37 s on 8 vCPUs (AMD EPYC).", "rev-vdW-DF2 single point in VASP, after a rough start in RPBE, 3 runs (152 to 156 atoms): 247 to 297 s each on 16 vCPUs (Intel Xeon).", "RPBE single point in VASP, after a rough start in RPBE, 3 runs (152 to 156 atoms): 227 to 242 s each on 16 vCPUs (AMD EPYC).", "HSE06-D3(BJ) single point in VASP, after a rough start in RPBE, 3 runs (152 to 156 atoms): 416 to 697 s each on 32 vCPUs (Intel Xeon).", "r²SCAN+rVV10 force constants by finite differences in VASP, 3 runs (152 to 156 atoms): 7,251 to 7,493 s each on 32 vCPUs (Intel Xeon).", "r²SCAN+rVV10 force constants by finite differences in VASP (4 atoms): 648 s on 8 vCPUs (AMD EPYC)."]}